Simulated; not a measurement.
{"formula": "LaRh2Ga2", "space_group": "P4/nmm", "property": "surface energy and work function", "of": {"face": "(0 0 1)", "terminations": ["half a plane of La, with Ga at 1.17 Å beneath it as cut", "half a plane of La, with Rh at 1.35 Å beneath it as cut"]}, "method": {"name": "r²SCAN on a slab", "program": "dft", "known_error": "In our r²SCAN tests, work functions were 0.2 eV too low on average and up to 0.7 (37 faces of 16 crystals), and five elements' mean surface energies within 21% of measurement; compounds' are untested."}, "notes": ["The surface stress is rough: in our test on one face of a metal, it went from 0.8 to 1.9 N/m with the mesh and the thickness.", "The cut leaves half of one plane on each side, and a face that ends in a whole plane can have very different values.", "The cut breaks 21.3 La–Ga (3.28 to 3.39 Å), 21.3 La–Rh (3.23 to 3.35 Å) and 5.3 Rh–Ga (2.52 Å) bonds per nm², for the two new faces together.", "The slab's two sides differ, so its energy and stress are their means, and any pair of numbers is in the order of the terminations.", "The slab is bare and stoichiometric. A learned potential (PET-OMat) chose its cut and starting positions, from which r²SCAN relaxed it, with its middle held. A reconstruction may have been missed, and no other thickness was tried."], "caution": "The crystal's structure or ground state is in some doubt; see the notes after the results.", "values": {"mean_surface_energy_J_per_m2": 1.49, "work_function_eV": [2.91, 2.62], "mean_tensile_surface_stress_averaged_over_directions_N_per_m": 1.1, "outer_atoms_move_out_from_slab_middle_A": [{"La": -0.37}, {"La": -0.4}]}, "structure": {"origin_choice": 2, "cell": {"a": 4.334, "c": 10.019}, "sites": [["La", "2c", 0.25, 0.25, 0.2392], ["Rh", "2a", 0.75, 0.25, 0], ["Rh", "2c", 0.25, 0.25, 0.6266], ["Ga", "2b", 0.75, 0.25, 0.5], ["Ga", "2c", 0.25, 0.25, 0.8776]], "relaxed_in": "r²SCAN", "starting_structure": "a calculated one from the Open Quantum Materials Database", "slab": {"atoms": 40, "thickness_A": 20.0, "surface_cell": {"a": 4.33, "b": 8.67, "gamma": 90.0}}}, "ground_state": {"method": "r²SCAN", "program": "dft", "energy_above_hull_meV_per_atom": 12, "magnetic_order": "none"}, "notes_on_the_results": {"notes": ["Another cut of this face gives 1.45 J/m², as the mean of its two sides.", "The remaining notes are on the crystal's structure and ground state.", "The crystal lies 12 meV per atom above another structure of this formula, one from OQMD in space group I4/mmm."]}, "run_times": {"this_property": ["The learned potential PET-OMat, first guess at the structure, which DFT may not use (10 atoms): 12 s on 4 vCPUs (AMD EPYC).", "The learned potential PET-OMat, screening and relaxations of candidate slabs, 3 runs (at most 112 atoms): from 34 s (1 face) to 3.5 min (13 faces) on 16 vCPUs (Intel Xeon), summing to 4.7 min.", "r²SCAN relaxation in a fixed cell, 4 runs (cell with vacuum): from 28 s (20 atoms, 81 k-points, 5 steps) to 2.9 min (40 atoms, 24 k-points, 10 steps) on 16 vCPUs (AMD EPYC), summing to 5.9 min.", "r²SCAN single point, 8 runs: from 15 s (10 atoms, 1,183 k-points) to 78 s (40 atoms, 91 k-points, cell with vacuum) on 16 vCPUs (AMD EPYC), summing to 5.4 min.", "Together these used 4.3 vCPU-hours.", "These runs were for 4 cuts of its faces together."]}}